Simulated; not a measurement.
{"formula": "Ba2ZrOSe3", "space_group": "Immm", "property": "refractive index and optical absorption", "method": {"name": "r²SCAN+rVV10 by independent particles, moved to HSE06's gap, without excitons, local fields, phonons or spin–orbit coupling", "program": "dft", "known_error": "In our tests on 54 crystals with direct gaps over 1.2 eV, it missed the refractive index measured below the gap by 3% on average, while Abbe numbers were about a quarter too high, and absorption near the edge was often only half the measured."}, "notes": ["The onsets share the error of HSE06's gap. In our tests on 150 semiconductors to which it gave 1 to 4 eV, HSE06 missed the measured gap by 0.3 eV on average, and was up to about 1 eV too narrow in ionic ones.", "The remaining notes are on the crystal's structure and ground state.", "The gap in r²SCAN+rVV10 is typically 20 to 30% too narrow, by our tests."], "caution": "Some of these results are doubtful; see the notes after them.", "values": {"refractive_index_at_long_wavelengths": 2.48, "electronic_permittivity": 6.15, "refractive_index_at_589_nm": 2.78, "refractive_index_at_589_nm_by_polarisation": {"along a": 2.49, "along b": 2.97, "along c": 2.85}, "birefringence_at_long_wavelengths": 0.22, "birefringence_at_589_nm": 0.481, "abbe_number": null, "onset_of_direct_absorption_at_1_per_μm_eV": 2.14, "onset_above_band_gap_eV": 0.43, "onset_of_direct_absorption_at_10_per_μm_eV": 2.98, "direct_absorption_at_589_nm_per_μm": 0.56, "efficiency_of_an_ideal_solar_cell_0.5_μm_thick_by_direct_absorption_percent": 15.4}, "structure": {"cell": {"a": 4.147, "b": 5.289, "c": 16.981}, "sites": [["Ba", "4i", 0, 0, 0.353], ["Zr", "2a", 0, 0, 0], ["O", "2b", 0, 0.5, 0.5], ["Se", "2d", 0.5, 0, 0.5], ["Se", "4i", 0, 0, 0.1624]], "relaxed_in": "r²SCAN+rVV10", "starting_structure": "a calculated one from the Alexandria database"}, "ground_state": {"method": "r²SCAN+rVV10", "program": "dft", "energy_above_hull_meV_per_atom": 98, "magnetic_order": "none"}, "notes_on_the_results": {"notes": ["Every transition is moved up by 0.49 eV, which makes the least direct gap 1.71 eV, as in HSE06. That is also its band gap.", "The transition across r²SCAN+rVV10's least direct gap, at Γ, is forbidden or nearly so: its Kane energy 2|p|²/m is under 0.01 eV. The first transition at that point whose mean Kane energy is 1 eV or more lies 0.47 eV higher.", "Direct absorption that is under 1 per μm, but can still matter in a thick piece, begins at the least direct gap of 1.71 eV.", "Some polarisation reaches 1 per μm at 2.10 eV, and at 2.75 eV all of them do, a spread of 0.65 eV. By axis, it is first reached at 2.75 eV along a, 2.10 eV along b and 2.18 eV along c.", "Up to 9 eV, the mean ε₂, smoothed by 0.1 eV, has a peak of 9.4 at 6.1 eV.", "Light of 589 nm lies above the direct gap, so the index there is the real part of a complex one, which we haven't tested and which can change fast with the wavelength. The mean index rises by 0.1895 from 656 to 486 nm, for an Abbe number of 9.4, which doesn't count, since the crystal absorbs at or near those wavelengths.", "Sunlight (AM1.5G) offers 22.1 mA/cm² above the band gap of 1.71 eV, of which a film 500 nm thick on a mirror, with no reflection at its front, absorbs 12.0. With only the radiative loss of a perfect absorber with that gap, a film's efficiency would be 15.4%.", "Spin–orbit coupling, which is left out, narrows the band gap by 0.05 eV, and may move the onsets by as much."]}, "run_times": {"this_property": ["HSE06 single point with band energies (7 atoms, 100 k-points, bands at 2 k-points): 33 s on 16 vCPUs (AMD EPYC).", "r²SCAN+rVV10 single point with independent-particle optics, 2 runs (7 atoms, 96 k-points): 23 s (1 k-point for the optics, 27 empty bands) and 3.4 min (50 empty bands, k·p interpolation between the k-points) on 4 vCPUs (AMD EPYC).", "Together these used 24 vCPU-minutes."]}}